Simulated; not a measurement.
{"defect": "a dangling bond on N, backed by two Si", "passivant": "F", "place": "2.5 Å into the amorphous Si₃N₄ from interface 2, the N face, (000-1), of GaN under Si₃N₄", "stack": "Si₃N₄ on the polar faces of GaN", "series": ["one dangling bond's passivants (at H176, a dangling bond on N, backed by two Si) in a stack of Si₃N₄ on the polar faces of GaN, by the passivant", "F on the dangling bonds in a stack of Si₃N₄ on the polar faces of GaN", "F, at the dangling bond that H176 leaves in a stack of Si₃N₄ on the polar faces of Al₀.₂₅Ga₀.₇₅N, and in stacks of the same bonding, by the channel's share of Al"], "model": "The clean cell has 292 atoms and is 11.5 × 11.5 Å in the plane. It repeats 12 Å of GaN and 11 Å of amorphous Si₃N₄, with no vacuum. In the plane the GaN has r²SCAN's lattice constant (a = 3.184 Å). The film is one small network of about 3.0 g/cm³, which stands in for the glass. 10% of its atoms are H, which its band edges and permittivity leave out. Interface 1 has 13 Ga–N bonds to the film. Interface 2 has seven N–Si bonds to the film, with three threefold N atoms left unbonded to it. Both faces' bonding was chosen by counting electrons, to fill every bond and to offset the crystal's polarisation. In r²SCAN the highest filled level, which lies mostly on N in the film, is 0.4 eV over the channel's valence edge. The cell has one twofold N atom, five fourfold N atoms and one fivefold Si atom. The cell is one of 48 networks that were annealed by switching bonds under a model of springs, with 21 H atoms on chosen sorts of site. The learned potential PET-MAD relaxed the lowest, and r²SCAN chose among eight for a low energy, a clean gap, a small field in the channel and a usual density. The cell was aged until 47 anneals and pushes with PET-MAD proposed nothing that r²SCAN put 0.01 eV lower. r²SCAN then relaxed its atoms and its period. A real interface has many local structures, and this is only one.", "method": "Plane-wave PAW DFT in our DFT code, with waves that fade out about a cutoff of 510 eV and end at 561, the one k-point (¼, ¼, ¼) and 0.01 eV of Gaussian smearing. The meta-GGA r²SCAN and the screened hybrid HSE06 each relaxed all the atoms, at a fixed lattice. The learned potential PET-MAD, which knows no charge, relaxed 11 starts of the bare defect and 40 with the passivant, and proposed their forms. Rough neutral single points, and then the relaxed states' orbitals, suggested which charges could be stable with the Fermi level between about 0.0 and 4.8 eV on HSE06's scale below. No charge past ±4 was tried, nor past ±2 in a cell that differs from the clean one only by an O atom or an added H. r²SCAN relaxed the likeliest forms, and any that were built by rule, with the charge +1, 0 or −1 when bare and +2, +1 or 0 with the passivant. In each charge that the passivated one held, it also relaxed any new form among the lowest two that another learned potential found from those forms and 32 or more distortions. For the passivated defect that search had two rounds, whose starts and forms are counted together, repeats included. The second had more and other distortions, and handed up to twice as many forms to r²SCAN. HSE06 relaxed the lowest of them, and further starts. Each charge's lowest state was then solved again with a free spin and a search for lower electronic states. A charge counts only if it stays at the defect, and its periodic images are removed by this study's own solution of Komsa and Pasquarello's model for layered dielectrics. The single points are only of the charges that HSE06 holds. So small a cell can't show a shallow level. A layer's band edges are calculated apart, in the same functional on a k-mesh, and lined up by the potential at its inner atoms. They are the bulk material's, and lack a thin layer's confinement, though a monolayer's are those of the lone sheet. A crystal's have r²SCAN's shift from spin–orbit coupling, which nothing else has, and a glass's lie in the tails of its bands. No energy has vibrations or temperature.", "known_errors": "Against 10 measured activation energies of H₂'s reaction with dangling bonds and of the H's loss, with zero-point terms, HSE06 was 0.35 eV off on average (16% of their size). That missed our marks, but beat predicting no change between like cases. The others' mean misses were: HISS 0.36 eV (17%), r²SCAN 0.39 eV (18%). At the Si and Ge of a channel, its barriers counted from H₂ in the gas were on average 0.33 eV too low (21%), and its energies to free an H atom 0.48 eV too high (18%). Some of the measured barriers count from H₂ dissolved in the oxide, which could move that first error by 0.1 eV (6%) either way. Those are all in Si, SiGe, SiC or SiO₂, and no other material's, passivant's or step's energy was checked. r²SCAN's anharmonic X–H stretches were on average 2.6% from 12 measured ones, some of them on free surfaces. That failed our check, as it did no better between like cases than predicting no change. Against 10 measured levels of dangling bonds at Si and SiC under SiO₂, HSE06 was 0.58 eV off on average (28% of the gap). That failed our check, as it did no better between like cases than predicting no change. On Si its +1/0 levels were on average 0.31 eV too low (28%), and its 0/−1 levels 0.13 eV too high (12%). On SiC those of a C adatom over a second-layer C, which may not be the measured centre, were 2.01 eV too high (62%). On the hollow site, which was tried afterwards, its +1/0 level was 0.43 eV too low (13%), and its 0/−1 level 0.92 eV too high (28%). Against 46 measured levels of main-group defects in bulk crystals, placed in the middle of such stacks' channels, HSE06 gave a value for 43, and was 0.13 eV off on average (7% of the gap). That missed our marks, but beat predicting no change between like cases. Against 24 measured levels of transition metals placed likewise, HSE06 was 0.18 eV off on average (13% of the gap). That passed our check. Against 9 measured levels in insulators, which are less surely assigned, HSE06 gave a value for 7, and was 0.54 eV off on average (8% of the insulator's calculated gap), mostly too low. That missed our marks, but beat predicting no change between like cases. Against 36 measured valence offsets at insulators, HSE06 was 0.73 eV off on average (36% of their size), mostly too low. That missed our marks, but beat predicting no change between like cases. HSE06's isotropic hyperfine couplings were a median of 22% from 9 measured ones. That missed our marks, but beat predicting no change between like cases. This stack's HSE06 barrier for holes from amorphous Si₃N₄ into GaN, at its (0001) face, is 0.10 eV (23%) over the median of 4 laboratories' measurements, which span 1.6 eV. This stack's HSE06 barrier for holes from GaN into amorphous Si₃N₄, at its (000-1) face, is 0.51 eV (11% of the latter layer's calculated gap) under the median of 2 laboratories' measurements. At the nitride's K centre (a dangling bond on Si with three N behind it), HSE06 had the neutral's spin on that Si, as measured, at 6 of 6 sites, and the measured negative U at 2 of 6 sites (with no value at 1). The mean of its two levels was 1.22 eV too low (27% of the gap). This is no independent check. A 4×4 k-mesh moved r²SCAN's formation energies of seven defects by up to 0.03 eV (about 1%) in a stack on Si that is 12 Å wide, and a Si vacancy's by 0.18 eV (about 5%) in one of 11 Å. The search for forms had one round unless the method says two, and it can miss a lower one, above all in a glass. After one round, a harder search put some charge over 0.1 eV lower in r²SCAN in 18 of 70 random defects, by 0.55 eV on average (19% of those formation energies) and up to 1.3. After two, a third round did so in 8 of 50 others, by 0.47 eV on average (23% of those formation energies) and up to 1.0. A state with fewer than two unpaired electrons had our DFT code's light search for lower electronic states, and its standard one lowered none of 180 such states. In 139 defects, VASP's r²SCAN levels on the same structures differed by 0.02 eV on average (0.8% of the first layer's HSE06 gap). In 73 cases drawn at random, a wider search from another seed found a passivated form over 0.1 eV lower in r²SCAN for 21, by up to 3.44 eV (74% of its binding energy). In 69 cases, VASP's r²SCAN binding energy on the same structures differed by 0.03 eV on average (0.5%).", "notes": ["The stack was built round an H atom at this site, so a larger passivant may have less room than one that was there as the insulator grew.", "In each charge the search preferred forms in which the passivant stays as a cap on that atom. One with other bonds can be lower.", "In HSE06's charge +2 the passivant has left the defect's own atoms, and bonds to Si209.", "In HSE06's charge +1 the passivant has left the defect's own atoms, and bonds to Si209.", "In HSE06's charge 0 the passivant has left the defect's own atoms, and bonds to Si209.", "The lone interstitial: In HSE06's charge −1 it brings the new bonds Si190–N245, Si206–N269 and Si206–F293. Charge +1 is lower in part of the gap, with holes in a new bond between two of the stack's anions beside the F.", "Where a charge has rebonded, that goes into its binding and reaction energies too.", "In HSE06 the valence band of amorphous Si₃N₄ reaches into the gap of GaN, to 0.36 eV, so a level or a Fermi level under that lies in that band.", "Bare: The defect may have further levels in its own layer's wider gap, since a charge whose orbital lies in the bands of GaN can't be kept on it here.", "With the passivant: In HSE06's charge +2, +1 and 0 every held start rebonded, so that the defect left the site at which it was made, or spread into the glass.", "With the passivant: The defect may have further levels in its own layer's wider gap, since a charge whose orbital lies in the bands of GaN can't be kept on it here.", "With the passivant: A level within about 1 eV of an edge of amorphous Si₃N₄ may be that of a carrier which the glass traps by itself, beside the defect."], "conventions": "Edges, levels and orbitals count from each functional's own valence edge of GaN, where that layer comes nearest to the bare defect, though a lone interstitial inside that layer counts from the edge at its own place. A built-in field makes that edge vary with depth, which moves any energy that changes the charge. A binding energy is what it takes to remove the passivant, and a reaction energy is negative where passivation gives energy off. An energy at an edge or at mid-gap has the Fermi level there in GaN, and each defect in its lowest held charge. Atoms keep their numbers in the clean stack, added ones follow those, and z runs across the layers. Each near atom is at its periodic image nearest the defect, so a bond may cross the cell's edge. An IAO charge is an atom's charge in our DFT code's intrinsic atomic orbitals.", "band_edges_eV": {"HSE06": {"GaN": {"valence": 0.0, "conduction": 3.21}, "amorphous Si₃N₄": {"valence": 0.36, "conduction": 4.8}}, "HISS": {"GaN": {"valence": 0.0, "conduction": 4.06}, "amorphous Si₃N₄": {"valence": 0.28, "conduction": 5.56}}, "TASK": {"GaN": {"valence": 0.0, "conduction": 3.11}, "amorphous Si₃N₄": {"valence": 0.44, "conduction": 4.96}}, "r²SCAN": {"GaN": {"valence": 0.0, "conduction": 2.36}, "amorphous Si₃N₄": {"valence": 0.44, "conduction": 3.99}}, "G₀W₀ from HSE06, in the bulk crystal, on HSE06's scale, with no like correction to the defect's levels": {"known_error": "G₀W₀'s edges aren't shown to be better than the hybrids'. It has no vertex terms or vibrations, its gap of Si is 1.41 eV, or 26% over the 1.12 measured at room temperature, and a start from r²SCAN made seven crystals' gaps 6 to 15% narrower.", "GaN": {"valence": -0.8, "conduction": 3.11}}}, "binding_energy_eV": {"against a free F atom": {"with both in charge +1": {"HSE06": 5.62, "HISS": 6.16, "r²SCAN": 5.77}, "with both in charge 0": {"HSE06": 5.2, "HISS": 5.71, "r²SCAN": 5.14}, "at the valence edge": {"HSE06": 6.4, "HISS": 7.13, "r²SCAN": 6.03}, "at mid-gap": {"HSE06": 5.62, "HISS": 6.16, "r²SCAN": 5.72}, "at the conduction edge": {"HSE06": 3.92, "HISS": 4.01, "r²SCAN": 4.3}}, "against interstitial F, as found at one place 4.7 Å into the amorphous Si₃N₄": {"at the valence edge, with that as the fluoride ion": {"HSE06": 5.4, "r²SCAN": 4.03}, "at mid-gap, with that as the fluoride ion": {"HSE06": 3.02, "r²SCAN": 2.54}, "at the conduction edge, with that as the fluoride ion": {"HSE06": -0.29, "r²SCAN": -0.07}, "at the valence edge, with that in its lowest charge, which in HSE06 is +1": {"HSE06": 0.83, "r²SCAN": 0.98}, "at mid-gap, with that in its lowest charge, which in HSE06 is +1": {"HSE06": 1.66, "r²SCAN": 1.85}}}, "reaction_energy_at_mid-gap_eV": {"exchanging atoms with F₂ molecules": {"HSE06": -4.85, "HISS": -5.51, "r²SCAN": -4.87}, "from HF, giving off 1/2 H₂": {"HSE06": -1.94, "HISS": -2.47, "r²SCAN": -2.05}}, "effect on the gap of GaN": {"bare, it has a deep level in the gap; with the passivant, it has a deep level in the gap, with a charge that has rebonded": ["HSE06", "HISS", "TASK", "r²SCAN"]}, "lowest_held_charges_as_the_Fermi_level_rises_through_that_gap": {"bare": {"HSE06": ["+1", "0", "−1"], "HISS": ["+1", "0", "−1"], "TASK": ["+1", "0", "−1"], "r²SCAN": ["+1", "0", "−1"]}, "passivated": {"HSE06": ["+2", "+1", "0"], "HISS": ["+2", "+1", "0"], "TASK": ["+2", "+1", "0"], "r²SCAN": ["+2", "+1", "0"]}}, "charge_transition_levels_eV": {"bare": {"+1/0": {"HSE06": 1.91, "HISS": 2.23, "TASK": 1.15, "r²SCAN": 1.13}, "0/−1": {"HSE06": 1.93, "HISS": 2.35, "TASK": 1.66, "r²SCAN": 1.52}}, "passivated": {"+2/+1": {"HSE06": 0.78, "HISS": 0.96, "TASK": 0.35, "r²SCAN": 0.26}, "+1/0": {"HSE06": 2.34, "HISS": 2.68, "TASK": 1.95, "r²SCAN": 1.76}}}, "agreement_of_the_functionals": {"spread_of_the_binding_energy_at_mid-gap": "0.54 eV, or 10% of HSE06's binding energy", "all_give_the_reaction_with_the_elements_one_sign": true}, "bare_at_mid-gap_in_HSE06": [{"charge": "+1", "net_spin_moment_mu_B": 0, "atoms": [{"atom": "N175", "bonds_angstrom": {"N260": 1.513, "Si209": 1.869, "Si224": 1.944}, "bond_angles_degrees": [105.7, 108.2, 135.1], "iao_charge": -0.7, "iao_charge_in_the_clean_stack": -0.99}], "new_bonds_angstrom": {"N175–N260": 1.51}, "largest_move_of_a_host_atom_angstrom": {"within 5 Å": 0.66, "beyond": 0.18}, "included_correction_for_periodic_images_eV": 0.12}], "passivated_in_HSE06": [{"charge": "+2", "net_spin_moment_mu_B": 0, "atoms": [{"atom": "F293", "bonds_angstrom": {"Si209": 1.594}, "iao_charge": -0.53}, {"atom": "N175", "bonds_angstrom": {"N288": 1.23, "Si224": 1.877, "Si190": 1.97}, "bond_angles_degrees": [108.0, 116.1, 128.2], "iao_charge": -0.29, "iao_charge_in_the_clean_stack": -0.99}, {"atom": "Si209", "bonds_angstrom": {"F293": 1.594, "N3": 1.727, "N246": 1.733, "N254": 1.738}, "bond_angles_degrees": [105.0, 106.4, 108.3, 110.6, 112.7, 113.9], "iao_charge": 1.61, "iao_charge_in_the_clean_stack": 1.45}, {"atom": "Si190", "bonds_angstrom": {"N279": 1.678, "N254": 1.721, "N258": 1.744, "N175": 1.97}, "bond_angles_degrees": [97.6, 105.1, 106.8, 110.9, 112.3, 123.8], "iao_charge": 1.49, "iao_charge_in_the_clean_stack": 1.46}, {"atom": "N288", "bonds_angstrom": {"N175": 1.23, "Si227": 1.817}, "bond_angles_degrees": [118.2], "iao_charge": -0.28, "iao_charge_in_the_clean_stack": -1.06}, {"atom": "Si224", "bonds_angstrom": {"N245": 1.676, "N265": 1.685, "N239": 1.855, "N175": 1.877}, "bond_angles_degrees": [89.2, 95.5, 105.6, 117.9, 118.5, 129.0], "iao_charge": 1.44, "iao_charge_in_the_clean_stack": 1.43}], "new_bonds_angstrom": {"N175–Si190": 1.97, "N175–N288": 1.23, "Si209–F293": 1.59, "Si224–N239": 1.86}, "broken_bonds_angstrom": {"N175–Si209": 3.63, "Si190–N288": 2.62, "Si224–N288": 2.66}, "largest_move_of_a_host_atom_angstrom": {"within 5 Å": 2.32, "beyond": 0.23}, "localised_orbitals": [{"eV": 1.5, "spin": "both", "filling": 0.0, "share_on_the_near_atoms": 0.89, "largest_shares": {"N288": 0.43, "N175": 0.32}}], "included_correction_for_periodic_images_eV": 0.4}, {"charge": "+1", "net_spin_moment_mu_B": 1, "atoms": [{"atom": "F293", "bonds_angstrom": {"Si209": 1.591}, "iao_charge": -0.52}, {"atom": "N175", "bonds_angstrom": {"N288": 1.336, "Si224": 1.761, "Si190": 1.828}, "bond_angles_degrees": [109.2, 116.5, 130.4], "iao_charge": -0.56, "iao_charge_in_the_clean_stack": -0.99}, {"atom": "N288", "bonds_angstrom": {"N175": 1.336, "Si227": 1.726}, "bond_angles_degrees": [115.9], "iao_charge": -0.52, "iao_charge_in_the_clean_stack": -1.06}, {"atom": "Si209", "bonds_angstrom": {"F293": 1.591, "N254": 1.729, "N246": 1.735, "N3": 1.738}, "bond_angles_degrees": [105.0, 107.3, 107.4, 111.3, 112.6, 113.2], "iao_charge": 1.61, "iao_charge_in_the_clean_stack": 1.45}, {"atom": "Si190", "bonds_angstrom": {"N279": 1.699, "N254": 1.746, "N258": 1.775, "N175": 1.828}, "bond_angles_degrees": [101.8, 102.4, 103.8, 111.9, 116.4, 120.0], "iao_charge": 1.49, "iao_charge_in_the_clean_stack": 1.46}, {"atom": "Si224", "bonds_angstrom": {"N245": 1.686, "N265": 1.715, "N175": 1.761, "N239": 1.873}, "bond_angles_degrees": [94.5, 98.9, 102.1, 112.4, 119.2, 130.7], "iao_charge": 1.45, "iao_charge_in_the_clean_stack": 1.43}], "new_bonds_angstrom": {"N175–Si190": 1.83, "N175–N288": 1.34, "Si209–F293": 1.59, "Si224–N239": 1.87}, "broken_bonds_angstrom": {"N175–Si209": 3.61, "Si190–N288": 2.59, "Si224–N288": 2.64}, "largest_move_of_a_host_atom_angstrom": {"within 5 Å": 2.3, "beyond": 0.24}, "hirshfeld_spins": {"N288": 0.52, "N175": 0.25}, "hyperfine_couplings_MHz": [{"atom": "N288", "isotope": "N-14", "isotropic": 25.4, "principal_values": [-5.8, -4.3, 86.4]}, {"atom": "N175", "isotope": "N-14", "isotropic": 9.7, "principal_values": [-4.7, -4.1, 37.9]}, {"atom": "Si227", "isotope": "Si-29", "isotropic": 11.7, "principal_values": [4.3, 14.6, 16.2]}, {"atom": "Si224", "isotope": "Si-29", "isotropic": 12.6, "principal_values": [9.2, 14.0, 14.6]}], "localised_orbitals": [{"eV": 3.02, "spin": "down", "filling": 0.0, "share_on_the_near_atoms": 0.85, "largest_shares": {"N288": 0.45, "N175": 0.22}}], "included_correction_for_periodic_images_eV": 0.09, "near_atoms_angstrom": {"N175": [0.87, -0.77, -1.09], "F293": [-0.88, 0.76, 1.1], "N254": [-0.57, -1.9, 1.0], "Si190": [-0.33, -2.1, -0.72], "Si209": [-1.55, -0.6, 1.58], "N288": [2.06, -1.1, -0.58], "Si224": [0.87, 0.44, -2.37], "N279": [-1.86, -1.77, -1.38], "N260": [-2.57, 0.95, -1.04], "H164": [0.65, 1.76, 2.39], "N245": [-0.58, -0.08, -3.05], "N265": [0.97, 2.15, -2.28], "N171": [-1.13, 3.09, -0.87], "N246": [-3.19, -0.77, 1.06], "N3": [-1.56, -0.51, 3.32], "Si227": [3.44, -0.47, -1.41], "N6": [0.63, 1.78, 3.4], "N258": [0.03, -3.71, -1.38], "N239": [2.49, 0.0, -3.2], "H162": [-2.52, 2.51, 2.33]}}, {"charge": "0", "net_spin_moment_mu_B": 0, "atoms": [{"atom": "F293", "bonds_angstrom": {"Si209": 1.59}, "iao_charge": -0.52}, {"atom": "N175", "bonds_angstrom": {"N288": 1.417, "Si224": 1.72, "Si190": 1.754}, "bond_angles_degrees": [105.0, 119.2, 132.1], "iao_charge": -0.69, "iao_charge_in_the_clean_stack": -0.99}, {"atom": "Si209", "bonds_angstrom": {"F293": 1.59, "N254": 1.721, "N246": 1.737, "N3": 1.749}, "bond_angles_degrees": [103.9, 106.5, 108.9, 112.1, 112.2, 112.9], "iao_charge": 1.61, "iao_charge_in_the_clean_stack": 1.45}, {"atom": "Si190", "bonds_angstrom": {"N279": 1.712, "N175": 1.754, "N254": 1.771, "N258": 1.796}, "bond_angles_degrees": [100.4, 101.3, 104.7, 113.5, 117.5, 118.3], "iao_charge": 1.5, "iao_charge_in_the_clean_stack": 1.46}, {"atom": "N288", "bonds_angstrom": {"N175": 1.417, "Si227": 1.62}, "bond_angles_degrees": [122.1], "iao_charge": -0.78, "iao_charge_in_the_clean_stack": -1.06}, {"atom": "Si224", "bonds_angstrom": {"N245": 1.718, "N175": 1.72, "N265": 1.751, "N239": 1.799}, "bond_angles_degrees": [95.3, 100.6, 107.0, 107.5, 116.4, 131.2], "iao_charge": 1.45, "iao_charge_in_the_clean_stack": 1.43}, {"atom": "Si227", "bonds_angstrom": {"N288": 1.62, "N271": 1.728, "N273": 1.734}, "bond_angles_degrees": [101.3, 127.9, 130.6], "iao_charge": 1.37, "iao_charge_in_the_clean_stack": 1.44}, {"atom": "N239", "bonds_angstrom": {"Si234": 1.704, "Si213": 1.786, "Si224": 1.799}, "bond_angles_degrees": [104.6, 108.0, 124.0], "iao_charge": -1.07, "iao_charge_in_the_clean_stack": -1.1}], "new_bonds_angstrom": {"N175–Si190": 1.75, "N175–N288": 1.42, "Si209–F293": 1.59, "Si224–N239": 1.8}, "broken_bonds_angstrom": {"N175–Si209": 3.63, "Si190–N288": 2.52, "Si224–N288": 2.71, "Si227–N239": 2.77}, "largest_move_of_a_host_atom_angstrom": {"within 5 Å": 2.34, "beyond": 0.2}, "localised_orbitals": [{"eV": 1.67, "spin": "both", "filling": 1.0, "share_on_the_near_atoms": 0.85, "largest_shares": {"N288": 0.43, "N175": 0.24, "Si227": 0.08}}], "included_correction_for_periodic_images_eV": 0.0}], "higher_forms_with_the_passivant": {"charge +1": {"HSE06": [{"eV_higher": 0.08, "net_spin_moment_mu_B": 1, "new_bonds_angstrom": {"H168–Si227": 1.78, "N175–Si190": 1.85, "N175–N288": 1.33, "Si209–F293": 1.59, "Si224–N239": 1.76}, "broken_bonds_angstrom": {"N175–Si209": 3.65, "Si190–N288": 2.56, "Si224–N288": 2.75, "Si227–N239": 3.04}}], "r²SCAN": [{"eV_higher": 0.03, "net_spin_moment_mu_B": 1, "new_bonds_angstrom": {"H168–Si227": 1.77, "N175–Si190": 1.85, "N175–N288": 1.34, "Si209–F293": 1.59, "Si224–N239": 1.77}, "broken_bonds_angstrom": {"N175–Si209": 3.64, "Si190–N288": 2.56, "Si224–N288": 2.77, "Si227–N239": 3.05}}, {"eV_higher": 0.79, "net_spin_moment_mu_B": 1, "new_bonds_angstrom": {"N175–Si190": 1.75, "N175–N288": 1.36, "Si209–F293": 1.59, "Si224–N239": 1.96}, "broken_bonds_angstrom": {"N175–Si209": 3.42, "Si190–N288": 2.99}}]}, "charge 0": {"r²SCAN": [{"eV_higher": 0.49, "net_spin_moment_mu_B": 0, "new_bonds_angstrom": {"N175–Si190": 1.77, "N175–N288": 1.51, "Si209–F293": 1.59}, "broken_bonds_angstrom": {"N175–Si209": 3.16, "Si190–N288": 2.68}}]}}, "run_times": ["r²SCAN relaxation in our DFT code, 20 runs (291 to 293 atoms): 60 to 1,205 s each on 16 vCPUs (AMD EPYC, Intel Xeon).", "search of the defect's forms with the learned potential PET-MAD, 5 runs (291 to 293 atoms): 198 to 980 s each on 16 vCPUs (AMD EPYC, Intel Xeon).", "r²SCAN single point with a search for lower states in our DFT code, 4 runs (291 to 292 atoms): 124 to 299 s each on 16 vCPUs (AMD EPYC, Intel Xeon).", "r²SCAN rough single points on the proposed forms in our DFT code, 12 runs (291 to 293 atoms): 52 to 349 s each on 16 vCPUs (AMD EPYC, Intel Xeon, Intel Xeon 6975P-C).", "r²SCAN relaxation in our DFT code, 18 runs (291 to 293 atoms): 12 to 61 s each on one H100.", "HSE06 relaxation in our DFT code, 3 runs (292 to 293 atoms): 446 to 520 s each on 16 vCPUs (AMD EPYC, Intel Xeon).", "HSE06 single point with a search for lower states in our DFT code, 4 runs (292 to 293 atoms): 599 to 805 s each on 32 vCPUs (AMD EPYC).", "HSE06 relaxation in our DFT code, 8 runs (291 to 292 atoms): 17 to 31 s each on one H100.", "HSE06 single point with a search for lower states in our DFT code, 6 runs (291 to 292 atoms): 39 to 52 s each on one H100.", "HISS single point with a search for lower states in our DFT code, 4 runs (291 to 292 atoms): 620 to 1,385 s each on 32 vCPUs (AMD EPYC, Intel Xeon).", "TASK single point with a search for lower states in our DFT code, 4 runs (291 to 292 atoms): 135 to 409 s each on 16 vCPUs (AMD EPYC, Intel Xeon, Intel Xeon 6975P-C).", "relaxations with a learned potential, and not DFT, 12 runs (292 to 293 atoms): 4 to 19 s each on one shared H100.", "r²SCAN single point with a search for lower states in our DFT code, 7 runs (292 to 293 atoms): 13 to 18 s each on one H100.", "HISS single point with a search for lower states in our DFT code, 3 runs (292 atoms): 54 to 65 s each on one H100.", "TASK single point with a search for lower states in our DFT code, 3 runs (292 atoms): 13 to 18 s each on one H100.", "HSE06 relaxation in our DFT code (293 atoms): 1,140 s on 32 vCPUs (Intel Xeon)."]}